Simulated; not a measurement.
{"formula": "Gd(OH)2Br", "space_group": "P2_1/m", "property": "magnetic ground state among collinear orders", "method": {"name": "r²SCAN+rVV10", "program": "dft", "known_error": "On compounds whose moments are Gd's in our tests, it told rightly whether a magnet has a net moment or is an antiferromagnet in 74 of 88, and gave a net moment to 14 of the 68 antiferromagnets. Its competing phases and elements may have used any of our builds. Put on one zero, their energies agreed within 0.13 meV per atom in nine of ten, but about one magnetic run in fifty ended in another state."}, "notes": ["The moments are spins alone, and a site's is that within a sphere whose radius is about 0.4 of its atom's shortest bond.", "The gap in r²SCAN+rVV10 is typically 20 to 30% too narrow, by our tests."], "caution": "Some of these results are doubtful; see the notes after them.", "values": {"magnetic_order": "antiferromagnetic", "kind_of_order_is_decided_in_this_method": true, "net_moment_μB_per_formula_unit": 0.0, "site_moments_μB": {"Gd": [6.89, -6.89]}, "list_of_orders": [{"order": "the ground state's order (spins opposed in all of the Gd–Gd pairs at 3.79 Å, half at 3.90 Å, none at 6.17 Å and all at 6.94 Å)", "energy_meV_per_magnetic_atom": -0.6}, {"order": "spins opposed in all of the Gd–Gd pairs at 3.79 Å, half at 3.90 Å, all at 6.17 Å and all at 6.94 Å", "energy_meV_per_magnetic_atom": -0.6}, {"order": "spins opposed in all of the Gd–Gd pairs at 3.79 Å, half at 3.90 Å, none at 6.17 Å and none at 6.94 Å", "energy_meV_per_magnetic_atom": -0.6}, {"order": "spins opposed in all of the Gd–Gd pairs at 3.79 Å, half at 3.90 Å, all at 6.17 Å and none at 6.94 Å", "energy_meV_per_magnetic_atom": -0.5}, {"order": "parallel spins", "energy_meV_per_magnetic_atom": 0}]}, "structure": {"cell": {"a": 6.173, "b": 3.788, "c": 6.941, "beta": 110.57}, "sites": [["Gd", "2e", 0.2001, 0.25, 0.3816], ["O", "2e", 0.0627, 0.25, 0.6576], ["O", "2e", 0.6039, 0.25, 0.4218], ["H", "2e", 0.1776, 0.25, 0.7951], ["H", "2e", 0.6162, 0.25, 0.2866], ["Br", "2e", 0.7314, 0.25, 0.9375]], "relaxed_in": "r²SCAN+rVV10", "starting_structure": "a calculated one, made by putting other elements into a structure from the Materials Project or the Crystallography Open Database and relaxing it with the learned potential PET-OMat"}, "ground_state": {"method": "r²SCAN+rVV10", "program": "dft", "energy_above_hull_meV_per_atom": 0}, "notes_on_the_results": {"notes": ["By their coarse meshes of k-points, the list's energies can be several meV off.", "The lowest orders that were compared lie within 1 meV per magnetic atom of each other, so in this method the crystal would order only below about 10 K, if at all, unless other pairs of spins couple more strongly.", "The crystal's strongest bonds, judged by their lengths, formed layers before its relaxation, and now form a three-dimensional network.", "Spins are opposed in all of the Gd–Gd pairs at 3.79 Å and in half at 3.90 Å.", "This is the lowest state found from 17 collinear starts. The list's distances and energies, per Gd, are from rougher runs with fewer k-points, on the structure relaxed from parallel spins. With the full k-points, and relaxed only where that promised a gain, this state lies 0.6 meV per Gd below parallel spins. Relaxing this order promised next to no gain, so its structure is the one to which the parallel start relaxed. The list leaves out further states, from −0.3 up."]}}